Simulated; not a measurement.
{"formula": "Pd7Zn3", "space_group": "C2/m", "property": "relaxed structure and formation energy", "method": {"name": "r²SCAN", "program": "dft", "known_error": "On alloys and other crystals with few anions or none in our tests, it missed measured formation enthalpies by 0.05 eV per atom and volumes by 1.5% on average. Its competing phases and elements may have used any of our builds. Put on one zero, their energies agreed within 0.13 meV per atom in nine of ten, but about one magnetic run in fifty ended in another state."}, "notes": ["A learned potential took the relaxation's first steps, and DFT finished it. No distortion of lower symmetry was looked for, except any that an order of spins or orbitals brings, so the crystal may be unstable against one.", "The hull is built from a list of measured and predicted phases of these elements, in the same method. Most of those were relaxed by a learned potential and then loosely by DFT, which in a few left the potential's cell as it was.", "In our tests the cohesive energies of 22 transition metals missed by 0.4 eV per atom on average, and a compound carries its elements' errors in proportion.", "The states at the Fermi level are averaged over about 0.1 eV.", "A label such as Pd1 counts that element's sites, in the structure's order.", "The formation energy is relative to fcc Pd (ferromagnetic in r²SCAN, unlike the real metal; the moments lower that metal by about 10 meV per Pd atom) and hcp Zn.", "Our list of phases has no other structure of this formula, so none was compared."], "structure": {"cell": {"a": 13.445, "b": 4.168, "c": 5.33, "beta": 104.7}, "sites": [["Pd", "2a", 0, 0, 0], ["Pd", "4i", 0.2056, 0, 0.6474], ["Pd", "4i", 0.3806, 0, 0.1187], ["Pd", "4i", 0.4127, 0, 0.6376], ["Zn", "2c", 0, 0, 0.5], ["Zn", "4i", 0.1934, 0, 0.1554]], "relaxed_in": "r²SCAN", "before_relaxation": {"source": "a calculated one from the Alexandria database", "space_group": "C2/m", "cell": {"a": 13.648, "b": 4.191, "c": 5.4, "beta": 104.89}, "sites": [["Pd", "2a", 0, 0, 0], ["Pd", "4i", 0.2056, 0, 0.6454], ["Pd", "4i", 0.3814, 0, 0.1239], ["Pd", "4i", 0.412, 0, 0.6417], ["Zn", "2c", 0, 0, 0.5], ["Zn", "4i", 0.1931, 0, 0.1528]]}}, "values": {"formation_energy_eV_per_atom": -0.413, "energy_above_hull_meV_per_atom": 20, "cohesive_energy_eV_per_atom": 3.72, "band_gap_eV": 0.0, "states_at_fermi_level_per_eV_per_atom": 0.4, "unenhanced_sommerfeld_coefficient_mJ_per_K2_per_mol_of_atoms": 0.93, "density_g_per_cm3": 10.82, "volume_Å3_per_atom": 14.45, "magnetic_order": "none", "dimensions_of_bonding": 3, "is_polar": false, "nearest_neighbours_Å": {"Pd–Zn": 2.52}, "neighbours": {"Pd1": "4 Zn (2 at 2.52 and 2 at 2.67 Å) and 8 Pd (4 at 2.80 and 4 at 2.88 Å) [cuboctahedron]", "Pd2": "5 Zn at 2.56 to 2.75 Å and 8 Pd at 2.80 to 3.03 Å", "Pd3": "5 Zn (1 at 2.57, 2 at 2.59 and 2 at 3.07 Å) and 8 Pd at 2.69 to 2.97 Å", "Pd4": "4 Zn (2 at 2.59 and 2 at 2.90 Å) and 9 Pd at 2.69 to 3.07 Å", "Zn1": "12 Pd (8 at 2.59 to 2.68 and 4 at 3.07 Å) [distorted cuboctahedron]", "Zn2": "10 Pd at 2.52 to 2.90 Å"}, "shortest_distances_of_other_pairs_Å": {"Zn–Zn": 3.27}, "lowest_mixture_of_other_formulas": [{"formula": "Pd2Zn", "space_group": "Pnma", "share_of_atoms": 0.85, "formation_energy_eV_per_atom": -0.48, "structure_is_from": "the Materials Project"}, {"formula": "Pd8Zn", "space_group": "I4/mmm", "share_of_atoms": 0.15, "formation_energy_eV_per_atom": -0.166, "structure_is_from": "OQMD"}], "energy_above_that_mixture_meV_per_atom": 20}, "notes_on_the_results": {"notes": ["The relaxed crystal is itself among the listed phases, one from Alexandria.", "No lower state came from starting with parallel spins."]}, "run_times": {"relaxation_and_ground_state": ["The learned potential PET-MAD, first guess at the structure, which DFT may not use (10 atoms): 12 s on 4 vCPUs (AMD EPYC).", "r²SCAN single point, 2 runs (10 atoms): 12 s (72 k-points, spin-polarised) and 16 s (243 k-points, light settings) on 4 vCPUs (AMD EPYC).", "r²SCAN single point, 3 runs (10 atoms): from 8 s (243 k-points, spin-polarised, light settings) to 15 s (750 k-points) on 16 vCPUs (AMD EPYC), summing to 32 s.", "r²SCAN relaxation, 2 runs (10 atoms): 15 s (280 k-points, 6 steps) and 20 s (750 k-points, 4 steps) on 16 vCPUs (AMD EPYC).", "r²SCAN single point with band energies (10 atoms, 360 k-points, bands at 465 k-points): 15 s on 16 vCPUs (AMD EPYC).", "Together these used 25 vCPU-minutes."]}}